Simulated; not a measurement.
{"material": "amorphous SiO₂/largely crystalline HfO₂ with an oxide layer of 75% Sr and 25% Al", "family": "dipole layers between amorphous silica and largely crystalline hafnia", "design": {"dopant": "Al", "codopant": "Sr", "share": 75}, "added_cations_1e14_per_cm2": {"Al": 1.81, "Sr": 5.44}, "method": "Learned potentials made this structure. NEP89 quenched the two films, and PET-MAD relaxed them, and then, with every mass set to 25 u, melted the middle of the stack at 5000 K, held it at 3200 K for 4.5 ps, cooled it to 1400 K in 9 ps and then to 100 K, and relaxed it. r²SCAN at 500 eV (PAW, Γ point, dipole correction) then relaxed it for up to 12 steps, towards 0.12 eV/Å. Atoms tagged 0 stayed where the potentials put them, and those tagged 2 moved as one body. The undoped stacks' and crystalline oxides' values were calculated beforehand in the DFT code, with the same PAW files. A threshold shift is the vacuum step of a blank, which is the same stack with a layer of HfO₂, less this stack's.", "check_against_measurements": "This method missed its check: for six elements, differences between mean shifts were 0.32 V off, where 0.25 was allowed and predicting no change gives 0.44. That supports a large change's direction, and not its size. The other quantities are unchecked. Measured with Al alone, in other stacks: +40 mV for each 10¹⁴/cm² (Suarez-Segovia et al., IEEE Electron Device Letters), and +0.12 V for 0.56 nm of its oxide (Zheng et al., IEEE Transactions on Electron Devices, 2022). Measured with Sr alone, in other stacks: the most negative of five caps of unknown dose (Kirsch et al., Applied Physics Letters, 2008), whose shifts were 0.25 to 0.6 V in size (Sivasubramani et al., VLSI Symposium 2007).", "limits": "There is no silicon channel, gate metal or fixed charge, and the layer was put at the interface by hand. The potentials have no explicit long-range electrostatics. PET-MAD's energies favour large dipoles more than r²SCAN's do, so it probably exaggerates differences between layers. The slab's free faces can set its gap. The melt's height is fixed by an assumed volume for each oxide, which the added thickness mostly repeats.", "note": "This is one small glass. Its step scatters from glass to glass by 0.6 to 1.2 V, depending on the layer, so only the mean of many is a prediction. A state's shares are as the DFT code divides it among the atoms, and another division would give other shares.", "zero_of_the_shifts": "The blank only adds HfO₂ to HfO₂, which should shift nothing, yet its vacuum step lies 0.26 ± 0.05 V from that of the stack with no layer, for an unknown cause. So the zero of these shifts is unsure by about that much, and those from the blank were mostly more negative than the measured ones.", "threshold_shift_of_all_cells_V": {"mean": -0.864, "standard_error": 0.083, "cells": 128, "mean_from_the_stack_with_no_layer": -0.599}, "r2SCAN": {"vacuum_step_hafnia_less_silica_eV": -0.533, "slab_gap_eV": 4.296, "highest_filled_state_shares": {"O": 0.95, "Si": 0.0, "Hf": 0.05, "Al": 0.0, "Sr": 0.0}, "lowest_empty_state_shares": {"O": 0.64, "Si": 0.16, "Hf": 0.05, "Al": 0.02, "Sr": 0.13}, "threshold_shift_V": -0.895, "largest_force_left_eV_per_angstrom": 0.085, "dopants": {"Al": {"effective_coordination_number": 4.18, "oxygen_bond_angstrom": 1.819, "share_of_its_oxygens_on_Si": 0.44, "share_of_its_oxygens_on_Hf": 0.56}, "Sr": {"effective_coordination_number": 4.99, "oxygen_bond_angstrom": 2.537, "share_of_its_oxygens_on_Si": 0.42, "share_of_its_oxygens_on_Hf": 0.71}}, "Si_O_Si_bridges": 42, "oxygens_on_one_Si": 12, "O_O_bonds": 0}, "structure_from_the_learned_potentials": {"cell_angstrom": [10.5, 10.5, 29.0], "elements": "O Si Si Si O O O Si O O O Si Si O Si O Si Si Si O Si O O Si O O O Si Si O O O O O Si O O Si O O Si O O O O Si O O Si O O O O Si O Si O O O Si Si O O Si O O O O O O O O O O O O O O O Hf O O O Hf O O O Hf O O Hf O Hf O O O O Hf O O O Hf O O Hf O O Hf Hf Hf O O O Hf O Hf O O O O O Hf Hf Hf Hf O O O Hf Hf O O Hf O O O Hf Hf Hf O Hf O O O Al O O Sr Sr O O O O Sr Al Sr O Sr O Sr O", "tags": "00111100000110111001000110100110001110100111110011010100111110001101111012212111111212121221211121122221122121122121221212122111122212221121222111111111111111111", "positions_angstrom": [[3.377, 3.662, 5.917], [4.443, 4.417, 6.9], [7.213, 6.642, 9.085], [4.383, 2.131, 11.699], [3.528, 7.784, 14.895], [1.504, 7.83, 16.394], [4.053, 10.207, 8.365], [3.452, 9.07, 7.362], [10.32, 10.194, 5.73], [0.429, 7.787, 7.013], [9.6, 4.135, 7.228], [4.03, 7.431, 11.176], [4.927, 10.149, 9.741], [0.727, 4.237, 5.273], [6.719, 5.026, 15.001], [4.884, 0.997, 10.611], [1.177, 8.64, 12.319], [1.226, 7.245, 8.362], [0.24, 4.218, 8.347], [5.194, 4.121, 19.765], [5.361, 7.169, 6.845], [0.87, 9.965, 8.185], [9.397, 2.346, 5.239], [8.656, 8.551, 12.647], [0.956, 1.236, 9.89], [4.699, 8.564, 6.458], [8.582, 3.688, 12.041], [9.644, 3.925, 5.641], [10.428, 0.563, 8.86], [1.276, 10.244, 12.033], [9.102, 10.442, 9.512], [4.219, 6.012, 6.778], [7.773, 5.666, 7.872], [6.551, 6.678, 5.853], [1.347, 1.302, 11.443], [4.578, 3.593, 10.963], [10.096, 3.708, 9.728], [0.819, 9.331, 6.685], [5.141, 2.062, 13.095], [2.749, 7.837, 8.2], [1.814, 3.294, 6.119], [8.207, 7.9, 9.437], [7.128, 3.404, 15.265], [2.786, 1.839, 11.845], [6.417, 5.098, 13.325], [1.953, 7.322, 14.912], [6.019, 4.172, 6.508], [0.948, 5.666, 8.458], [7.924, 9.427, 9.934], [6.495, 9.925, 9.384], [9.992, 1.498, 7.607], [10.15, 8.172, 12.051], [1.41, 1.772, 5.709], [3.764, 4.556, 9.94], [2.364, 9.515, 6.234], [7.235, 5.285, 6.363], [1.271, 8.487, 13.918], [2.232, 4.611, 10.404], [0.835, 7.512, 9.901], [10.006, 3.725, 11.361], [6.589, 6.237, 12.164], [4.112, 3.984, 8.425], [5.928, 7.349, 8.373], [10.37, 1.303, 6.025], [6.867, 5.929, 10.54], [0.164, 5.169, 11.817], [1.483, 3.366, 7.717], [2.396, 7.49, 11.796], [4.294, 8.906, 10.601], [7.85, 7.139, 12.653], [4.089, 6.184, 10.142], [8.346, 4.826, 5.246], [0.222, 9.547, 18.511], [3.422, 5.363, 21.943], [10.421, 0.112, 21.94], [9.676, 3.964, 17.692], [6.921, 7.89, 21.753], [8.664, 0.554, 16.553], [3.574, 1.595, 18.065], [3.588, 7.926, 19.685], [6.684, 7.124, 17.926], [10.466, 1.608, 18.012], [5.198, 6.689, 20.067], [10.422, 3.889, 23.329], [8.73, 9.114, 19.954], [8.67, 2.595, 23.7], [1.622, 4.002, 19.477], [1.671, 1.226, 22.223], [7.149, 4.578, 18.199], [5.171, 7.848, 23.708], [3.422, 3.887, 23.326], [1.702, 7.076, 19.995], [5.173, 1.224, 22.223], [2.981, 9.497, 18.605], [2.116, 0.04, 16.296], [8.648, 1.479, 20.01], [3.42, 2.636, 21.739], [8.933, 0.108, 18.568], [5.234, 1.569, 20.102], [1.675, 5.035, 23.76], [3.421, 0.109, 21.937], [8.671, 6.481, 22.24], [1.671, 2.595, 23.693], [7.118, 9.729, 18.225], [5.311, 5.551, 18.105], [8.672, 10.292, 23.757], [10.422, 5.365, 21.947], [10.289, 7.817, 19.588], [10.42, 9.144, 23.335], [3.334, 8.875, 16.578], [5.01, 9.992, 16.588], [5.172, 2.594, 23.695], [10.414, 2.64, 21.742], [8.627, 2.61, 16.548], [5.172, 5.034, 23.758], [1.718, 0.51, 18.225], [10.412, 7.892, 21.754], [8.669, 7.849, 23.715], [8.665, 9.306, 14.046], [6.92, 2.638, 21.74], [9.948, 6.532, 18.139], [8.671, 1.228, 22.225], [6.912, 3.048, 19.659], [5.174, 6.476, 22.236], [6.923, 3.887, 23.328], [5.207, 9.272, 19.805], [6.715, 1.913, 17.935], [3.715, 4.225, 17.768], [5.366, 0.311, 18.445], [3.422, 9.143, 23.332], [6.924, 5.363, 21.945], [1.673, 10.29, 23.754], [10.442, 2.954, 19.598], [5.17, 10.29, 23.755], [1.669, 7.848, 23.707], [8.673, 5.036, 23.761], [6.935, 8.123, 19.618], [3.458, 3.053, 19.51], [6.922, 9.142, 23.334], [3.829, 7.128, 17.822], [1.672, 6.478, 22.237], [6.922, 0.11, 21.94], [3.419, 7.888, 21.751], [8.512, 6.624, 20.1], [8.732, 5.311, 18.694], [1.674, 1.473, 20.066], [7.912, 6.037, 15.305], [7.131, 8.464, 15.966], [7.545, 1.977, 13.175], [7.901, 9.529, 11.561], [1.487, 5.816, 14.731], [0.263, 2.368, 12.024], [9.682, 2.548, 14.952], [9.812, 5.001, 14.15], [1.285, 6.039, 10.806], [1.584, 5.542, 17.466], [5.416, 5.192, 15.951], [0.048, 0.134, 15.03], [5.194, 7.113, 12.252], [4.632, 2.765, 15.943], [8.773, 4.036, 20.032]]}, "structure_after_r2SCAN": {"cell_angstrom": [10.5, 10.5, 29.0], "elements": "O Si Si Si O O O Si O O O Si Si O Si O Si Si Si O Si O O Si O O O Si Si O O O O O Si O O Si O O Si O O O O Si O O Si O O O O Si O Si O O O Si Si O O Si O O O O O O O O O O O O O O O Hf O O O Hf O O O Hf O O Hf O Hf O O O O Hf O O O Hf O O Hf O O Hf Hf Hf O O O Hf O Hf O O O O O Hf Hf Hf Hf O O O Hf Hf O O Hf O O O Hf Hf Hf O Hf O O O Al O O Sr Sr O O O O Sr Al Sr O Sr O Sr O", "tags": "00111100000110111001000110100110001110100111110011010100111110001101111012212111111212121221211121122221122121122121221212122111122212221121222111111111111111111", "positions_angstrom": [[3.377, 3.662, 5.917], [4.443, 4.417, 6.9], [7.236, 6.666, 9.068], [4.458, 2.165, 11.657], [3.64, 7.941, 14.764], [1.663, 8.006, 16.323], [4.053, 10.207, 8.365], [3.452, 9.07, 7.362], [10.32, 10.194, 5.73], [0.429, 7.787, 7.013], [9.6, 4.135, 7.228], [4.077, 7.453, 11.157], [4.947, 10.166, 9.722], [0.727, 4.237, 5.273], [6.878, 5.116, 14.958], [4.929, 1.032, 10.559], [1.219, 8.688, 12.25], [1.226, 7.245, 8.362], [0.24, 4.218, 8.347], [5.362, 4.272, 19.675], [5.361, 7.169, 6.845], [0.87, 9.965, 8.185], [9.397, 2.346, 5.239], [8.69, 8.639, 12.583], [0.967, 1.266, 9.856], [4.699, 8.564, 6.458], [8.629, 3.705, 12.044], [9.644, 3.925, 5.641], [10.428, 0.563, 8.86], [1.371, 10.289, 11.97], [9.098, 10.477, 9.51], [4.219, 6.012, 6.778], [7.773, 5.666, 7.872], [6.551, 6.678, 5.853], [1.413, 1.35, 11.394], [4.653, 3.633, 10.944], [10.109, 3.727, 9.735], [0.819, 9.331, 6.685], [5.222, 2.073, 13.046], [2.749, 7.837, 8.2], [1.814, 3.294, 6.119], [8.233, 7.935, 9.362], [7.292, 3.501, 15.219], [2.849, 1.904, 11.781], [6.512, 5.16, 13.303], [2.08, 7.447, 14.852], [6.019, 4.172, 6.508], [0.948, 5.666, 8.458], [7.917, 9.447, 9.879], [6.498, 9.933, 9.309], [9.992, 1.498, 7.607], [10.175, 8.284, 11.969], [1.41, 1.772, 5.709], [3.807, 4.581, 9.938], [2.364, 9.515, 6.234], [7.235, 5.285, 6.363], [1.304, 8.532, 13.845], [2.278, 4.634, 10.403], [0.848, 7.513, 9.899], [10.048, 3.752, 11.37], [6.662, 6.296, 12.149], [4.112, 3.984, 8.425], [5.928, 7.349, 8.373], [10.37, 1.303, 6.025], [6.934, 5.974, 10.531], [0.214, 5.194, 11.822], [1.483, 3.366, 7.717], [2.436, 7.507, 11.755], [4.323, 8.937, 10.599], [7.904, 7.224, 12.638], [4.135, 6.207, 10.12], [8.346, 4.826, 5.246], [0.424, 9.698, 18.438], [3.605, 5.524, 21.836], [10.604, 0.273, 21.833], [9.85, 4.11, 17.572], [7.104, 8.051, 21.646], [8.835, 0.617, 16.467], [3.758, 1.75, 17.958], [3.765, 8.093, 19.577], [6.84, 7.285, 17.828], [10.612, 1.752, 17.892], [5.368, 6.85, 19.962], [10.605, 4.05, 23.222], [8.915, 9.256, 19.869], [8.853, 2.756, 23.593], [1.788, 4.158, 19.401], [1.854, 1.386, 22.116], [7.319, 4.746, 18.123], [5.354, 8.008, 23.601], [3.605, 4.048, 23.219], [1.883, 7.234, 19.875], [5.356, 1.386, 22.116], [3.156, 9.662, 18.485], [2.297, 0.209, 16.174], [8.839, 1.635, 19.914], [3.603, 2.797, 21.632], [9.12, 0.236, 18.503], [5.422, 1.724, 19.994], [1.858, 5.196, 23.653], [3.604, 0.27, 21.83], [8.854, 6.642, 22.133], [1.854, 2.756, 23.586], [7.292, 9.889, 18.168], [5.482, 5.697, 18.027], [8.855, 10.453, 23.65], [10.605, 5.526, 21.84], [10.472, 7.965, 19.487], [10.603, 9.306, 23.228], [3.517, 9.03, 16.464], [5.198, 10.138, 16.482], [5.354, 2.755, 23.588], [10.597, 2.801, 21.635], [8.814, 2.678, 16.501], [5.355, 5.195, 23.651], [1.896, 0.669, 18.105], [10.595, 8.053, 21.647], [8.852, 8.01, 23.608], [8.738, 9.471, 13.939], [7.103, 2.799, 21.633], [10.117, 6.693, 18.029], [8.854, 1.389, 22.118], [7.092, 3.214, 19.565], [5.357, 6.638, 22.129], [7.106, 4.048, 23.221], [5.372, 9.429, 19.706], [6.924, 2.064, 17.84], [3.864, 4.378, 17.694], [5.545, 0.462, 18.357], [3.604, 9.304, 23.225], [7.106, 5.524, 21.838], [1.856, 10.451, 23.647], [10.614, 3.108, 19.502], [5.353, 10.451, 23.648], [1.852, 8.009, 23.6], [8.856, 5.197, 23.654], [7.107, 8.271, 19.525], [3.627, 3.202, 19.418], [7.105, 9.304, 23.227], [4.011, 7.296, 17.708], [1.855, 6.639, 22.13], [7.105, 0.271, 21.833], [3.602, 8.049, 21.644], [8.686, 6.773, 19.991], [8.912, 5.466, 18.583], [1.856, 1.63, 19.943], [8.075, 6.128, 15.235], [7.342, 8.629, 15.919], [7.642, 1.988, 13.21], [7.859, 9.546, 11.498], [1.64, 5.928, 14.715], [0.331, 2.399, 12.004], [9.821, 2.604, 14.873], [9.978, 5.046, 14.187], [1.34, 6.057, 10.816], [1.777, 5.714, 17.422], [5.578, 5.302, 15.901], [0.198, 0.208, 14.943], [5.251, 7.144, 12.217], [4.739, 2.899, 15.858], [8.965, 4.198, 19.928]]}, "run_times": ["melt and quench of 2 cells with the learned potential PET-MAD, 64 runs (161 atoms): 2,512 to 5,317 s each on 4 vCPUs (AMD EPYC, Intel Xeon).", "r²SCAN relaxation, 128 runs (161 atoms): 124 to 1,238 s each on 16 vCPUs (AMD EPYC, Intel Xeon).", "HSE06 single point, 4 runs (161 atoms): 548 to 778 s each on 16 vCPUs (AMD EPYC, Intel Xeon)."]}